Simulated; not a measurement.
{"formula": "C7H8Br3N", "space_group": "P2_1/c", "property": "Bader charges", "method": {"name": "r²SCAN+rVV10, with Bader's analysis of the density", "program": "our DFT code", "known_error": "In our tests on over 100 crystals, our DFT code's and VASP's mean charges of an element differed by 0.01 e in the median, and by about 0.3 e at most, in perchlorates, where our DFT code's match a calculation with all the electrons."}, "notes": ["Sites are numbered by element in the order of the structure's list, and are given only where an element's atoms differ by 0.05 e or more.", "A Bader charge is not an oxidation state: in a salt it's usually smaller, and in an alloy it also counts how the atoms share the space.", "Our own script averages the atoms' charges, and gives any maximum of the density on a bond between two like atoms of a non-metal or metalloid to those atoms.", "The remaining notes are on the crystal's structure and ground state.", "In a crystal of molecules, the gap in r²SCAN+rVV10 was typically 35 to 45% narrower than by G₀W₀ in our tests."], "values": {"mean_charges_e": {"C": 0.14, "H": 0.17, "N": -1.36, "Br": -0.32}, "charges_of_unlike_sites_e": {"C1": 0.5, "C2": 0.03, "C3": -0.04, "C4": 0.5, "C5": -0.02, "C6": -0.04, "C7": 0.01, "H1": 0.5, "H2": 0.13, "H3": 0.12, "H4": 0.13, "H5": 0.11, "H6": 0.13, "H7": 0.13, "H8": 0.12, "Br1": -0.12, "Br2": -0.71, "Br3": -0.13}, "mean_basin_volumes_Å3": {"C": 10.0, "H": 5.3, "N": 13.5, "Br": 36.3}}, "structure": {"cell": {"a": 7.406, "b": 14.937, "c": 8.618, "beta": 98.84}, "sites": [["C", "4e", 0.0046, 0.1769, 0.3296], ["C", "4e", 0.1061, 0.609, 0.2412], ["C", "4e", 0.1998, 0.166, 0.3933], ["C", "4e", 0.2473, 0.7224, 0.7016], ["C", "4e", 0.2906, 0.6258, 0.2897], ["C", "4e", 0.3048, 0.6285, 0.6846], ["C", "4e", 0.3619, 0.7105, 0.2703], ["H", "4e", 0.0177, 0.1911, 0.8971], ["H", "4e", 0.0478, 0.5439, 0.2577], ["H", "4e", 0.2115, 0.5902, 0.5997], ["H", "4e", 0.2618, 0.1119, 0.3359], ["H", "4e", 0.2755, 0.2284, 0.3941], ["H", "4e", 0.3792, 0.573, 0.3441], ["H", "4e", 0.445, 0.623, 0.6618], ["H", "4e", 0.5048, 0.725, 0.3108], ["N", "4e", 0.0701, 0.742, 0.6531], ["Br", "4e", 0.2145, 0.1318, 0.6176], ["Br", "4e", 0.2317, 0.0945, 0.9929], ["Br", "4e", 0.3006, 0.5683, 0.8875]], "relaxed_in": "r²SCAN+rVV10", "starting_structure": "a measured one from the Crystallography Open Database"}, "ground_state": {"method": "r²SCAN+rVV10", "program": "our DFT code", "energy_above_hull_meV_per_atom": 160, "magnetic_order": "none"}, "run_times": {"this_property": ["Our DFT code, r²SCAN+rVV10 single point with Bader charges (76 atoms, 40 k-points): 22 s on 16 vCPUs (AMD EPYC)."]}}